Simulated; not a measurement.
{"formula": "CoRhCuGe", "space_group": "F-43m", "property": "optical response and colour of a metal", "method": {"name": "r²SCAN", "program": "dft", "known_error": "In our tests on 21 metals, its reflectance near 633 nm missed the measured one by 4 percentage points in the median, but by 19 to 28 in copper, TiN and AuAl₂, and in an earlier test by 38 in VN."}, "notes": ["The spectrum is that of independent particles, without local fields or spin–orbit coupling. The free electrons' damping isn't calculated, but taken as 0.1 eV. The transitions between bands are smeared by 0.1 eV, and their lifetimes, which would smooth peaks and dips, are left out.", "A reflectance is a flat surface's at normal incidence, and the colour is that of its mirror reflection in daylight. They and ε are means over polarisations. The film is free-standing and has that mean ε, and the sunlight is AM1.5G. The sphere is far smaller than the wavelength, and a value for a range is a mean over photon energy.", "The lowest plasmon is taken as the first energy at which ε₁ rises through zero with an ε₂ under 2, or under 5 if that zero is sharp. The strongest peak of energy loss can lie far higher. Over 8 eV ε₁ often grazes zero, so the plasmon can be many eV wide, and another zero could have counted. Its energy hasn't been tested against measurement.", "The remaining notes are on the crystal's structure and ground state.", "r²SCAN puts the magnetic metals Cr, Fe and Co too low in energy beside many of their compounds, so one that has been made can seem unstable, most of all where that element is among its competing phases.", "r²SCAN can give a metal moments that are too large, or that the real one lacks, and can choose the wrong order."], "caution": "Some of these results are doubtful; see the notes after them.", "values": {"unscreened_plasma_energy_of_free_electrons_eV": 4.88, "polarisation_of_plasmon_and_onset": "in the direction in which the crystal conducts best", "lowest_plasmon_eV": 19.56, "interband_onset_eV": null, "reflectance_percent": {"450 nm": 46, "550 nm": 56, "633 nm": 55, "650 nm": 56}, "permittivity_at_633_nm": {"ε1": -3.6, "ε2": 16}, "interband_ε2": {"0.5 eV": 52, "0.75 eV": 52, "1 eV": 51, "1.25 eV": 32, "1.5 eV": 22, "2 eV": 16, "3 eV": 8.8, "5 eV": 8.8}, "plasmonic_quality_−ε1/ε2_at_633_nm": 0.22, "colour_CIELAB": {"L*": 79, "a*": -2, "b*": 8, "C*": 8}, "sunlight_absorbed_by_an_opaque_piece_percent": 38, "daylight_through_a_10_nm_film_percent": 29, "width_of_hyperbolic_range_eV": null, "absorption_of_a_small_sphere_in_water_um2_per_um3": {"400 to 700 nm": 22, "700 to 1350 nm": 5.0}, "mean_interband_ε2_from_800_to_2500_nm": 42}, "structure": {"cell": {"a": 5.842}, "sites": [["Co", "4a", 0, 0, 0], ["Rh", "4b", 0.5, 0.5, 0.5], ["Cu", "4c", 0.25, 0.25, 0.25], ["Ge", "4d", 0.75, 0.75, 0.75]], "relaxed_in": "r²SCAN", "starting_structure": "a calculated one from the Alexandria database"}, "ground_state": {"method": "r²SCAN", "program": "dft", "energy_above_hull_meV_per_atom": 122, "magnetic_order": "antiferromagnetic"}, "notes_on_the_results": {"notes": ["The free electrons' plasma energy is 4.88 eV (5.3 at 44° from a, 5.3 at 35° from b and 4.0 at 55° from a). The plasmon is given for light polarised in the direction in which the crystal conducts best. That polarisation's ε₁ first rises through zero at 3.29 eV, but with an ε₂ of 7.7 that is too damped to count as a plasmon. The lowest zero that is sharp, or has little loss, is the plasmon at 19.56 eV.", "Up to 8 eV, the mean ε₂ of the transitions between bands has local peaks of 55 at 0.8 eV, 9.3 at 4.9 eV and 8.7 at 7.0 eV. For light polarised in the direction in which the crystal conducts best, the ε₂ of the transitions between bands is already over 1 at 0.3 eV, the lowest energy that is looked at, so no onset is given. A clear window, in which it stays under 1 just above the plasmon, is looked for only where the plasmon lies under 5 eV.", "At 633 nm, depending on the polarisation, the reflectance runs from 53 to 58%, a contrast of 5 points.", "The absorption of a small sphere of it in water has no strong, clear peak between 0.5 and 5 eV, but rises to 49 μm² per μm³ by 5 eV. The sphere's plasmon needs ε₁ near −3.5 and a small ε₂.", "From 3.10 eV to 3.28 eV, ε₁ is negative for one polarisation and positive for another, and that is the widest of several such stretches. But to count as hyperbolic it has to be larger in size than ε₂ in both, and no such range is 0.05 eV wide. Within that stretch it comes nearest at 3.16 eV, where ε is −0.64 + 8.5i at 35° from c and 0.64 + 7.3i at 55° from a.", "r²SCAN puts the filled d bands of Cu too high, so any transitions from them begin too low, in a true metal by some tenths of an eV. These are the figures of the magnetic order that is given, and can change much with that order. The plasma energy and colour can be far off if the moments are false. Its magnetic order, with its orbitals, has less symmetry than the structure, and so adds to any difference between polarisations. Domains, or warmth, would average that part out.", "The order of its spins splits polarisations that the structure makes alike, so its contrast between polarisations and any hyperbolic range may owe something to that order, and aren't given as values."]}, "run_times": {"this_property": ["r²SCAN single point with independent-particle optics (8 atoms, 864 k-points, 121 bands, k·p interpolation between the k-points, spin-polarised): 4.3 min on 4 vCPUs (Intel Xeon)."]}}